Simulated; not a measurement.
{"title": "A matched pair for the selective deposition of Ru: Ru(EtCp)₂, with BuSH as the inhibitor, on Ru(0001) and on Ta₂O₅", "precursor": "Ru(EtCp)₂ [bis(ethylcyclopentadienyl)ruthenium]", "inhibitor": "BuSH [butanethiol]", "co-reactant": "H₂ [hydrogen]", "series": ["Selective deposition: Ru(EtCp)₂ [bis(ethylcyclopentadienyl)ruthenium], after each inhibitor, on two surfaces. The first is bare Ru(0001), and the second is amorphous Ta₂O₅ with 4.7 OH per nm²", "Selective deposition: Ru(EtCp)₂ [bis(ethylcyclopentadienyl)ruthenium], after BuSH [butanethiol], on two surfaces. The first is bare Ru(0001), and the second is each member in turn"], "method": "Plane-wave PAW DFT, on periodic slabs. Learned potentials quenched any glass and proposed the poses and paths, and r²SCAN+rVV10 refined the lowest, so it gives the structures, bond lengths and charges. The other functionals' energies are single points on those structures, with hybrids only where the slab has a gap. A lower pose or path may exist, and only a few sorts of first reaction were searched. On a layer those were up to three sorts at what is left of the surface, and one attack on the inhibitor.", "known_errors": "Such calculations failed our test of whether they predict a measured selectivity. A kinetic rule, which we fixed beforehand, turned their energies into a call of growth on one surface, on the other, or with no selectivity. It was right for 22 of 50 published cases (44%), where always saying “no selectivity” is right for 25. Of the 25 selective cases it got 6 and had 3 backwards, and it called 9 of the other 25 selective. Where all the functionals agreed it was right for 19 of 38. On 24 further cases it got 11, as does that same guess. This tests the slabs, the energies and that rule together, and says nothing of any one energy's accuracy. The simpler comparisons of rates that are given here weren't tested themselves, and neither they nor the methods' agreement should be read as a forecast of whether or where a film grows. Each surface is one small, ideal patch, which is taken to stay as it is. A rate is that of the most reactive site that was found, however scarce, so a face with few such sites can seem as reactive as one with many. Steps, grain boundaries, dirt, later reactions, the precursor's decomposition in the gas and the growth of nuclei are left out, so a ratio of first steps' rates isn't a film's selectivity. This method's transition states missed our check against measurements: r²SCAN+rVV10 put 18 of 19, mostly of small molecules on silicon and metals, lower against the gas than experiments do, and was off by 0.38 eV on average (76% of their mean size, or 3.7 decades in a rate at 250 °C), and rev-vdW-DF2 by 0.30 eV (59%). A second check judged r²SCAN+rVV10's mean errors by pass marks that we fixed beforehand. Its measurements are mostly of small molecules, and its desorptions mostly of weakly bound ones, near 200 K. The 55 free-energy barriers to desorption from metals were 22% off, mostly too high, which passes, but is no better than guessing one value for all (rev-vdW-DF2 was 30% off, mostly too low, and misses). Without Au and Ag r²SCAN+rVV10's error is 32%, which would miss. The 31 on bare oxides and graphite were 18% off, which passes (rev-vdW-DF2 was 29% off, and misses). The 20 prefactors of desorption were 1.5 decades off, mostly too high, which only just passes, but is no better than guessing one value for all. The 16 free-energy barriers to a first reaction on metals were 26% off, mostly too low, which misses (rev-vdW-DF2 was 26% off, mostly too low, and misses). The 14 free-energy barriers to a layer's decomposition on metals were 51% off, mostly too high, which misses, and is no better than guessing one value for all (rev-vdW-DF2 was 50% off, and misses). The worst was four times too high, in a perfect layer that left its fragments no free site, and 3 more layers gave no value. The 10 chances that a precursor reacts at a collision were 4.2 decades off, too high in 8, which misses, and is no better than guessing one value for all (rev-vdW-DF2 was 4.0 decades off, too high in 8, and misses). About half of those references are our estimates from the dose that saturates a face, whereas the calculation is for its best site. The 12 chances that H₂ or CH₄ reacts at a collision with a metal were 1.6 decades off, too high in 12, which passes (rev-vdW-DF2 was 1.0 decades off, too high in 10, and passes). The 43 full layers' densities were 27% off, which misses. On metals the outcome was right for 42 of 43 molecules that react on heating, and 18 of 27 that leave whole, which misses. Another 5 of its slowest cases hadn't ended. No rate was checked for a precursor of Mo, Ru or Hf, on a native oxide, or for any precursor on a layer. The Ta₂O₅ slab isn't in its lowest form. The values here count from the slab as it was prepared, unless they say otherwise.", "definitions": "Energies are electronic ones, in eV, with no zero-point term. A binding energy, a top and a reaction energy count from the surface and the molecule apart, and are negative where they lie lower. A reaction's top is its highest saddle, or what stands in for one, and its products may lie higher still. Its barrier is that top above the whole molecule's bound state, as it's given. No barrier was searched between that state and the gas or a path's start, so the desorption barrier is taken as the binding's size. A reaction's values are those of the site where its path was followed, and its product may lie lower at another. A table of the fastest reaction's rates takes each method's own fastest at each temperature. But on a layer each reaction's way in from the gas was followed too, and gives the top where it's the harder step. A layer's loss counts from the intact layer, with any co-reactant apart. It's that of one of the better-held molecules, so a weaker one may go sooner, and the last ones later. A method that has no value for it is given r²SCAN+rVV10's in the fates. Those and the uptakes are a freshly dosed layer's, before any co-reactant. A star marks what is bound to the surface, and ·H a molecule or ligand that has taken up a hydrogen.", "rates": {"about": "Rates are by transition-state theory, from each named method's energies on r²SCAN+rVV10's structures, with a value for each temperature. The spread is the range of the methods' logarithms. rev-vdW-DF2 and optB88-vdW are close kin, so their agreement shows little. Gases are ideal, with their translation, rigid rotation, symmetry number and spin. Calculated vibrations are r²SCAN+rVV10's harmonic ones, of the whole molecule and of the surface's light atoms that it engages. A small imaginary one counts as real, and any under 50 cm⁻¹ is raised to that. Estimated vibrations come from a rule of ours, which turns a gas's rigid motions into soft vibrations and is fitted to calculated ones, so their prefactors are only typical ones. On 919 calculated states, most of them outside that fit, it misses the free energy's thermal part by 12% on average (about 13-fold in a rate at 280 °C), and by far more with bulky ligands, so it's shifted to match a like calculated state where there is one. For a bulky precursor that is bonded or reacting on an insulator's layer, that shift instead comes from fits of ours to how tightly its structure is held, made on about 4,000 calculated states. With each face left out in turn, they miss those states' thermal part by 5% on average (about threefold in a rate at 250 °C). They're less sure in the most crowded states, and at a top that is no saddle. On a conductor's layer the same fits are used, and are less sure, since they were made on insulators. They're corrected there by half of their mean miss on the clean face, for that precursor or else for others. Every site is taken to cover 0.2 nm², to match the calculated one, to ignore its neighbours and to trap each molecule that strikes it while it's empty. Desorption follows from that by detailed balance. “At once” marks a constant over kT/h, about 10¹³ s⁻¹, where this theory fails and no spread is given. A reaction's rate is how fast an unreacted site is converted for good, if that were its only reaction. A product can fall back until its by-product leaves, or until a further step uses it up, which is assumed to take a second. Only the time that a site spends unreacted is counted, so a rate can exceed that step's. A layer's group that leaves as a molecule counts as lost only once it's in the gas. An H atom that splits off an arriving molecule on a metal is assumed not to return. The rate includes the wait for a molecule, so it can't exceed the collisions, and methods that all reach that limit may still differ on the barrier. Tunnelling, other conformers and a weakly bound molecule's free gliding are left out, so the spread isn't the whole error. These are single steps on an ideal face, and not rates of growth.", "celsius": [150, 250, 350], "pressures_Pa": {"precursor": 10, "inhibitor": 100, "co-reactant": 100}}, "surfaces": {"Ru(0001)": {"is": "bare Ru(0001)", "work_function_eV": {"r²SCAN+rVV10": 5.15}}, "Ta₂O₅": {"is": "amorphous Ta₂O₅ with 4.7 OH per nm²", "note": "This is one patch of 1.3 nm² of one glass, whose sites differ from each other and from other patches'.", "slab's_band_edges_from_the_vacuum_eV": {"r²SCAN+rVV10": {"highest_filled": -6.63, "lowest_empty": -2.87}, "HSE06-D3(BJ)": {"highest_filled": -7.41, "lowest_empty": -2.54}}}}, "precursor_on_the_clean_surfaces": {"Ru(0001)": {"doubts": ["Some of these results are doubtful; see the notes after them."], "whole_molecule": {"shortest_distances_Å": {"its Ru to the face's Ru": 2.56, "its C to the face's Ru": 2.14}, "its_most_stretched_bond": "Ru–C, by 114%", "bader_charge_of_the_bound_molecule_e": -0.38, "binding_energy_eV": {"r²SCAN+rVV10": -3.15, "rev-vdW-DF2": -2.7, "optB88-vdW": -2.62, "spread": "0.53 eV (17%)"}, "vibrations": "calculated", "desorption": {"log10_prefactor_per_second_at_250_C": 18.1, "log10_rate_constant_per_second": {"r²SCAN+rVV10": [-20.3, -13.0, -8.0], "rev-vdW-DF2": [-15.0, -8.6, -4.3], "optB88-vdW": [-14.0, -7.9, -3.7], "spread": [6.3, 5.1, 4.3]}}}, "fastest_reaction_by_r²SCAN+rVV10_at_250_C": {"equation": "Ru(EtCp)₂ → C₁₄H₁₇Ru* + H*, by C–H scission", "doubts": ["Its top is the highest structure on the lowest way through all that DFT's search calculated, and may be no true saddle.", "Some of these results are doubtful; see the notes after them."], "sort": "scission of one of its C–H bonds", "lengths_at_its_top_Å": {"C–H, parting": 1.44}, "bader_charge_of_the_gas's_atoms_at_its_end_e": -0.59, "reaction_energy_eV": {"r²SCAN+rVV10": -3.94, "rev-vdW-DF2": -3.44, "optB88-vdW": -3.31, "spread": "0.63 eV (16%)"}, "vibrations": "calculated", "log10_prefactor_per_second_at_250_C": 13.0, "notes_on_the_results": {"doubts": ["An approximate top stands in for its transition state, so its rate is rough.", "On its path the molecule comes near its periodic image, so the values include that contact."]}}, "other_reactions": [{"equation": "Ru(EtCp)₂ → Ru(EtCp)* + EtCp*", "no_result": "DFT followed it, but its top, its product or its rate was unsound, so its values are left out. As calculated it wasn't clearly faster than those that are given, though it might be."}], "notes_on_the_results": {"doubts": ["The bound molecule comes within 2.3 Å of its periodic image, so its energy includes that contact.", "The bound molecule has a bond far longer than in the gas (Ru–C, by 114%), so it's only loosely called whole. Its binding, and the barriers that count from it, are those of a molecule that has already opened or partly come apart."]}}}, "inhibitor_on_the_clean_surfaces": {"Ru(0001)": {"whole_molecule": {"shortest_distances_Å": {"its S to the face's Ru": 2.3}, "bader_charge_of_the_bound_molecule_e": -0.01, "binding_energy_eV": {"r²SCAN+rVV10": -2.08, "rev-vdW-DF2": -1.77, "optB88-vdW": -1.71, "spread": "0.37 eV (18%)"}, "vibrations": "calculated", "desorption": {"log10_prefactor_per_second_at_250_C": 18.3, "log10_rate_constant_per_second": {"r²SCAN+rVV10": [-5.8, -1.2, 1.9], "rev-vdW-DF2": [-2.1, 1.8, 4.5], "optB88-vdW": [-1.4, 2.4, 4.9], "spread": [4.4, 3.6, 3.0]}}}, "fastest_reaction_by_r²SCAN+rVV10_at_250_C": {"equation": "BuSH → SBu* + H*, by S–H scission", "sort": "scission of its S–H bond", "lengths_at_its_top_Å": {"S–H, parting": 1.4}, "bader_charge_of_the_gas's_atoms_at_its_end_e": -0.54, "reaction_energy_eV": {"r²SCAN+rVV10": -3.55, "rev-vdW-DF2": -3.14, "optB88-vdW": -3.02, "spread": "0.53 eV (15%)"}, "vibrations": "calculated", "log10_prefactor_per_second_at_250_C": 12.3}, "other_reactions": [{"equation": "BuSH → C₄H₉S* + H*, by C–H scission", "doubts": ["Some of these results are doubtful; see the notes after them."], "r²SCAN+rVV10": {"reaction_energy_eV": -2.51}, "notes_on_the_results": {"doubts": ["Its reaction energy is that of a lower form of the product, to which no way was calculated."]}}]}, "Ta₂O₅": {"cell": "1.27 nm², 102 atoms before the gas, 1×1 k-points and 540 eV", "whole_molecule": {"shortest_distances_Å": {"its S to the face's Ta": 2.76}, "bader_charge_of_the_bound_molecule_e": 0.12, "binding_energy_eV": {"r²SCAN+rVV10": -1.26, "rev-vdW-DF2": -1.14, "optB88-vdW": -1.41, "HSE06-D3(BJ)": -1.38, "ωB97M-V": -1.31, "spread": "0.27 eV (21%)"}, "vibrations": "calculated", "desorption": {"log10_prefactor_per_second_at_250_C": 18.2, "log10_rate_constant_per_second": {"r²SCAN+rVV10": [4.6, 7.2, 9.0], "rev-vdW-DF2": [6.0, 8.4, 9.9], "optB88-vdW": [2.8, 5.8, 7.8], "HSE06-D3(BJ)": [3.2, 6.1, 8.0], "ωB97M-V": [4.0, 6.7, 8.5], "spread": [3.2, 2.6, 2.1]}}}, "fastest_reaction_by_r²SCAN+rVV10_at_250_C": {"equation": "OH* + BuSH → SBu* + H₂O", "doubts": ["Some of these results are doubtful; see the notes after them."], "sort": "condensation of its S–H with the face's O–H group", "lengths_at_its_top_Å": {"S–H, parting": 1.59, "H–O, forming": 1.26, "Ta–S, forming": 2.63}, "desorption_barrier_of_the_by_product_eV": {"r²SCAN+rVV10": 0.76, "rev-vdW-DF2": 0.66, "optB88-vdW": 0.74, "HSE06-D3(BJ)": 0.69, "ωB97M-V": 0.78, "spread": "0.12 eV (16%)"}, "vibrations": "calculated", "log10_prefactor_per_second_at_250_C": 12.3, "notes_on_the_results": {"doubts": ["Another proposed path, which might be lower, came to nothing in DFT.", "A path with a saddle 0.34 eV lower was passed over, for its poorer product or its other stages."]}}, "other_reactions": [{"equation": "BuSH → SBu* + H*, by S–H scission", "r²SCAN+rVV10": {"reaction_energy_eV": -0.71}, "notes_on_the_results": {"doubts": ["At 250 °C its product mostly falls back."]}}]}}, "inhibitor_layers": {"Ru(0001)": {"form": "a layer of C₄H₉S from BuSH, held by S–Ru bonds (BuSH → C₄H₉S* + ½ H₂)", "molecules_in_the_cell": 9, "molecules_per_nm2": 5.7, "height_Å": 7.7, "bonds_to_the_face": {"S–Ru": {"for_each_molecule": 2.8, "mean_Å": 2.37}}, "share_of_the_face_hidden_from_above": 0.99, "widest_opening_from_above_Å": 0.2, "widest_opening_with_one_missing_Å": 2.3, "energy_of_adding_the_first_eV": {"r²SCAN+rVV10": -2.93, "rev-vdW-DF2": -2.64, "optB88-vdW": -2.6, "spread": "0.33 eV (11%)"}, "loss_by_heat": {"equation": "C₄H₉S* → C₄H₉* + S*", "doubts": ["Some of these results are doubtful; see the notes after them."], "reaction_energy_eV": {"r²SCAN+rVV10": 0.16, "rev-vdW-DF2": 0.11, "optB88-vdW": 0.09, "spread": "0.07 eV (44%)"}, "vibrations": "calculated and estimated", "log10_rate_of_crossing_its_top_per_molecule_per_second": {"r²SCAN+rVV10": [4.7, 6.3, 7.4], "rev-vdW-DF2": [5.4, 6.8, 7.8], "optB88-vdW": [5.0, 6.5, 7.6], "spread": [0.7, 0.5, 0.4]}, "notes_on_the_results": {"doubts": ["By r²SCAN+rVV10 at 250 °C its product mostly falls back, so its rate of crossing is an upper limit on its decomposing by this path.", "In C₄H₉S* → C₄H₉* + S* nothing was followed to the gas. Its products were reached by no joined path, and may still lie far above their lowest places. So the molecule may decompose nearly as fast as it crosses that top.", "Its reaction energy is that of a lower form of the product, to which no way was calculated.", "The layer is crowded, in that its weakest molecule gains 1.0 eV less than a lone one in r²SCAN+rVV10. Any one molecule's loss can relieve that, so a fast loss may only thin the layer.", "Some states of C₄H₉S* → C₄H₈ + SH* were found at another of the layer's molecules than its first path, so the atoms that are listed for those may be a bystander's."]}}, "loss_by_H₂": {"equation": "C₄H₉S* + H₂ → BuSH + H*", "doubts": ["Some of these results are doubtful; see the notes after them."], "note": "In r²SCAN+rVV10 its top is crossed far faster than this, and the rate is set by the escape of what leaves.", "reaction_energy_with_the_by_product_adsorbed_eV": {"r²SCAN+rVV10": 0.46, "rev-vdW-DF2": 0.58, "optB88-vdW": 0.65, "spread": "0.19 eV (41%)"}, "reaction_energy_with_the_by_product_in_the_gas_eV": {"r²SCAN+rVV10": 1.57, "rev-vdW-DF2": 1.49, "optB88-vdW": 1.74, "spread": "0.25 eV (16%)"}, "vibrations": "calculated", "log10_rate_per_molecule_per_second": {"r²SCAN+rVV10": [-9.5, -5.2, -2.9], "rev-vdW-DF2": [-7.8, -4.5, -2.4], "optB88-vdW": [-10.8, -6.9, -4.3], "spread": [3.0, 2.4, 1.9]}, "notes_on_the_results": {"doubts": ["Another proposed path, which might be lower, came to nothing in DFT.", "A stretch of its way has no located saddle, and a higher one may lie there.", "Its saddle is very loose, or another motion's.", "This is of H₂'s binding. No bound state of the whole molecule was found.", "The layer is crowded, in that its weakest molecule gains 1.0 eV less than a lone one in r²SCAN+rVV10. Any one molecule's loss can relieve that, so a fast loss may only thin the layer."]}}}, "Ta₂O₅": {"form": "a layer of C₄H₉S from BuSH, held by S–Ta bonds, in place of some of the face's OH (BuSH + OH* → C₄H₉S* + H₂O)", "molecules_in_the_cell": 4, "molecules_per_nm2": 3.1, "height_Å": 3.6, "bonds_to_the_face": {"S–Ta": {"for_each_molecule": 1.2, "mean_Å": 2.51}}, "share_of_the_face_hidden_from_above": 0.87, "widest_opening_from_above_Å": 2.2, "widest_opening_with_one_missing_Å": 3.6, "face's_protons_left_in_the_cell": {"O–H": 2}, "energy_of_adding_the_first_eV": {"r²SCAN+rVV10": -0.2, "rev-vdW-DF2": -0.18, "optB88-vdW": -0.34, "HSE06-D3(BJ)": -0.5, "ωB97M-V": -0.22, "spread": "0.32 eV (160%)"}, "loss_by_heat": {"equation": "C₄H₉S* → C₄H₈ + S* + H*", "reaction_energy_with_the_by_product_in_the_gas_eV": {"r²SCAN+rVV10": 1.96, "rev-vdW-DF2": 1.89, "optB88-vdW": 2.03, "HSE06-D3(BJ)": 2.01, "ωB97M-V": 1.97, "spread": "0.14 eV (7%)"}, "vibrations": "calculated", "log10_rate_per_molecule_per_second": {"r²SCAN+rVV10": [-8.2, -4.2, -1.4], "rev-vdW-DF2": [-6.9, -3.1, -0.4], "optB88-vdW": [-7.1, -3.2, -0.6], "HSE06-D3(BJ)": [-10.1, -5.6, -2.6], "ωB97M-V": [-12.0, -7.2, -3.9], "spread": [5.1, 4.1, 3.5]}}, "loss_by_H₂": {"equation": "C₄H₉S* + H₂ → BuSH + H*", "reaction_energy_with_the_by_product_in_the_gas_eV": {"r²SCAN+rVV10": 1.56, "rev-vdW-DF2": 1.51, "optB88-vdW": 1.72, "HSE06-D3(BJ)": 1.57, "ωB97M-V": 1.46, "spread": "0.26 eV (17%)"}, "vibrations": "calculated", "log10_rate_per_molecule_per_second": {"r²SCAN+rVV10": [-10.3, -7.6, -5.8], "rev-vdW-DF2": [-10.8, -8.1, -6.2], "optB88-vdW": [-11.6, -8.4, -6.4], "HSE06-D3(BJ)": [-10.8, -8.0, -6.2], "ωB97M-V": [-11.4, -8.6, -6.7], "spread": [1.3, 1.0, 0.9]}}, "notes_on_the_results": {"doubts": ["At 200 °C, with the inhibitor at 100 Pa and what it gives off at 0.1 Pa, this layer's free energy is about 0.3 eV a cell above that of a layer of 2 molecules, by r²SCAN+rVV10 and a lone molecule's thermal terms. So it would fill only with more of the inhibitor, or less of that gas."]}}}, "precursor_on_a_full_layer": {"Ru(0001)": {"note": "These take the layer as given, though r²SCAN+rVV10 doesn't show it to stay at 150 or 250 or 350 °C.", "not_searched": ["The clean face's reaction Ru(EtCp)₂ → Ru(EtCp)* + EtCp* wasn't searched here."], "whole_molecule": {"shortest_distances_Å": {"its H to an inhibitor's H": 2.16}, "height_of_its_Ru_above_the_undisturbed_layer's_highest_heavy_atom_Å": 3.6, "bader_charge_of_the_bound_molecule_e": 0.01, "binding_energy_eV": {"r²SCAN+rVV10": -0.57, "rev-vdW-DF2": -0.49, "optB88-vdW": -0.75, "spread": "0.26 eV (46%)"}, "vibrations": "estimated", "desorption": {"log10_rate_constant_per_second": {"r²SCAN+rVV10": [12.7, "at once", "at once"], "rev-vdW-DF2": ["at once", "at once", "at once"], "optB88-vdW": [10.7, 12.1, 13.1]}}}}, "Ta₂O₅": {"cell": "1.27 nm², with 150 atoms in the slab and its layer, 1×1 k-points and a cutoff of 540 eV", "not_searched": ["The clean face's reaction Ru(EtCp)₂ → Ru(EtCp)* + EtCp* wasn't searched here."], "whole_molecule": {"shortest_distances_Å": {"its H to an inhibitor's S": 2.87}, "height_of_its_Ru_above_the_undisturbed_layer's_highest_heavy_atom_Å": 0.9, "bader_charge_of_the_bound_molecule_e": 0.01, "binding_energy_eV": {"r²SCAN+rVV10": -0.84, "rev-vdW-DF2": -0.71, "optB88-vdW": -1.07, "HSE06-D3(BJ)": -0.87, "ωB97M-V": -1.0, "spread": "0.36 eV (43%)"}, "vibrations": "estimated", "desorption": {"log10_prefactor_per_second_at_250_C": 18.2, "log10_rate_constant_per_second": {"r²SCAN+rVV10": [9.5, 11.2, 12.3], "rev-vdW-DF2": [11.1, 12.5, "at once"], "optB88-vdW": [6.8, 9.0, 10.5], "HSE06-D3(BJ)": [9.2, 11.0, 12.1], "ωB97M-V": [7.6, 9.7, 11.0], "spread": [4.3, 3.5, null]}}}}}, "comparison": {"about": "These are calculated steps on ideal slabs, and no forecast of whether or where a film grows, even where the methods agree. A rule that we built on such steps called 22 of 50 published cases of selective deposition rightly (44%), where always saying “no selectivity” gets 25. What follows comes from the same states as the rates above. The precursor's uptake is how often an empty site gains it for at least a second. Where the bound molecule stays that long, every collision is assumed to count, less any that a calculated saddle before that state turns back. Otherwise it's the collisions times the chance of its likeliest reaction that leaves its central atom there. It has a range where a product can fall back or carry that atom off, or where the whole molecule, if it ignored its neighbours, would fill most sites but leaves within a second, as the further step that uses that state up takes a second or no time. Where r²SCAN+rVV10 has a by-product leave within that second, its calculated exit is the further step, and gives no range. By our own criterion the inhibitor stays where a lone molecule takes the layer's form within 100 s at 100 Pa, and then can't return to the gas within a second. A form that loses an H to a metal, or an acidic one to a bare metallic nitride's N or a metal's adsorbed O (whose hop to the metal is assumed), stays instead unless it's over 0.2 eV uphill in free energy, with that H adsorbed or gone as H₂ at 0.1 Pa, and always where we lack the H's energy. The layer is then taken to be complete, unless heat removes one of its molecules, or takes one over the top of a scission on a metal (other than a β hydrogen's), within a second, which may only thin it, and the precursor then has no rate. Nor has it where a form that wouldn't last crosses such a top, or loses one of two fragments other than H, sooner than it returns to the gas. Otherwise, where no form stays the surface is taken to be clean, though a few molecules may still break there, and where only another form does, whose layer wasn't calculated, the precursor has no rate. A layer is full by our own cut-off on what a further molecule gains, and a missing molecule's site is as it was before the inhibitor came. Further bonds, cross-links and reactions of a molecule's leftover ligands are left out, and only a few sorts of loss were searched. A form that has given off a by-product is assumed not to return, though on a hydroxylated oxide it might, by taking a neighbouring OH's proton.", "the_inhibitor's_fate": {"Ru(0001)": {"r²SCAN+rVV10": ["thins or decomposes", "thins or decomposes", "thins or decomposes"], "rev-vdW-DF2": ["thins or decomposes", "thins or decomposes", "thins or decomposes"], "optB88-vdW": ["thins or decomposes", "thins or decomposes", "thins or decomposes"]}, "Ta₂O₅": {"r²SCAN+rVV10": ["stays but may not fill its layer", "stays but may not fill its layer", "stays but may not fill its layer"], "rev-vdW-DF2": ["stays", "stays", "stays"], "optB88-vdW": ["stays", "stays", "stays"], "HSE06-D3(BJ)": ["stays", "stays", "stays"], "ωB97M-V": ["reacts too slowly to stay", "stays but may not fill its layer", "stays"]}}, "log10_of_the_precursor's_uptake_on_Ru(0001)_over_that_on_Ta₂O₅": {"without the inhibitor": {"r²SCAN+rVV10": ["0.0 to 10.2", 8.6, 8.0], "rev-vdW-DF2": [11.0, 9.8, 9.2], "optB88-vdW": ["0.0 to 6.9", "0.0 to 5.8", 5.7], "spread": [11.0, 9.8, 3.5]}}, "at_250_C": {"the inhibitor": "By r²SCAN+rVV10, on Ru(0001) the inhibitor thins or decomposes, and on Ta₂O₅ it stays but may not fill its layer. On Ru(0001) heat breaks up a better-held molecule of the layer in very roughly 10^-6 s (C₄H₉S* → C₄H₉* + S*, +0.2 eV), though its fragments may rejoin. What that leaves can differ from the calculated gap. On Ta₂O₅ the full layer's free energy is about 0.2 eV a cell above that of 2 of its 4 molecules, with its by-product at 0.1 Pa, so it may not fill.", "without the inhibitor": "By r²SCAN+rVV10, on Ru(0001) the precursor binds by 3.2 eV and stays, and is assumed to be taken up at every collision, which is an upper limit, as any barrier on its way in is left out. On Ru(0001) its bound state already has a bond far longer than in the gas, and so is partly reacted. On Ta₂O₅ the precursor is taken up by reacting (O–H* + Ru(EtCp)₂ → O–Ru(EtCp)* + EtCpH), at about 10^-4 s⁻¹. Its calculated uptake is at least tenfold faster on Ru(0001) by r²SCAN+rVV10 and rev-vdW-DF2, but left undecided between the two by optB88-vdW."}}, "run_times": {"about": "Measured hours of all the calculations that this pair draws on, most of which other records share. A card is a GPU.", "programs": ["dft", "dft", "PET-MAD-S 1.6.0", "dft-python", "simple-dftd3 1.7"], "r²SCAN+rVV10": {"core_hours": 2752.32, "card_hours": 0.26}, "rev-vdW-DF2": {"core_hours": 234.66}, "optB88-vdW": {"core_hours": 283.94}, "HSE06-D3(BJ)": {"core_hours": 13.54, "card_hours": 0.3}, "ωB97M-V": {"core_hours": 35.17, "card_hours": 0.78}, "searches, and other runs": {"core_hours": 1118.3, "card_hours": 0.38}}}